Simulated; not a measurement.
{"material": "amorphous Ti₀.₇Y₀.₃O₁.₈₅ on AlGaAs₂", "family": "amorphous insulators on silicon, germanium and other cubic channels", "design": {"channel": "AlGaAs2", "host": "Ti", "guest": "Y", "share": 0.3, "nitrogen": 0}, "what": "one periodic stack of amorphous Ti₀.₇Y₀.₃O₁.₈₅ and AlGaAs₂(001), with two interfaces", "formula": "Al24Ga24Ti32Y14As40O97", "method": "A stack is periodic, with two abrupt interfaces on AlGaAs₂(001), and has no native oxide, interlayer, hydrogen or fixed charge. Both of the channel's faces end in Al and Ga. The insulator has just enough extra anions to take the electrons of the faces' cut bonds. The channel is an unstrained, ordered cell of eight atoms, and not a random alloy. The insulator was melted and quenched between the faces by the learned potential PET-MAD, with every mass set to 25 u, under restraints that keep the channel whole, its back bonds free of anions, the anions apart and the film unpolarised. Then r²SCAN relaxed it for up to about eight steps at one k-point, with the channel's inner planes held, and lined up the two sides by the potentials at their atoms. The insulator's edges are medians over 6 cells of the glass alone, which PET-MAD quenched and r²SCAN relaxed. They are from PBE0 with 1/ε∞ of exact exchange, in one snapshot of PET-MAD's zero-point and 300 K vibrations. The channel's edges are HSE06's at r²SCAN's lattice, with the valence edge raised as spin–orbit coupling raises r²SCAN's. The code is our DFT code, but for the channel's lattice and spin–orbit shift and the glass's ε∞, which are VASP's.", "check_against_measurements": {"summary": "This method failed its check, against internal photoemission from one group on 12 channels and photoemission from seven groups on silicon. Between channels, a change in the insulator's conduction edge over the channel's valence edge was 0.68 eV off (root mean square), where 0.5 was allowed and predicting no change gives 0.70. A change of insulator was 0.69 eV off for electrons, against 0.64, and 0.87 for holes, against 0.92. Without silica, both were about twice as far off as predicting no change. Against internal photoemission, the conduction edges of insulators other than silica lay 0.5 eV too low on silicon, on average, and 0.5 eV too high on germanium. Barriers for holes were 0.7 eV too high on average, and Al₂O₃'s and HfO₂'s on silicon 0.9 to 2.3 eV too high. Nine of the alloy channels weren't compared, SiGe among them. The channel's gap, which the barrier for electrons subtracts, is unchecked, as are the density, the permittivity and the bonds.", "properties": {}}, "caveats": ["The potential feels no long-range field, and it sets where the ions near the interface end up, and so the interface's dipole. Melting eight pairs again in r²SCAN moved their mean barriers by up to 0.7 eV, and the standard errors leave that out.", "A stack has a gap if r²SCAN gives it over 0.3 eV at its one k-point. The others are averaged in, and the mean is unsound if they are the majority.", "By our own rule, a cell is partly crystallised if its cations' strongest Bragg peak is over half a perfect crystal's. Glassy ones have 0.15 to 0.4 of it, and some lie between.", "The hybrid's gaps of these glasses can miss those of real films by about 2 eV either way. Silica's is 9.9 eV against a measured 8.9 (Afanas'ev and Stesmans, 2000)."], "this_stack": {"electron_barrier_ev": 0.286, "hole_barrier_ev": 2.885, "r2scan_gap_at_one_k_point_ev": 1.443}, "mean_of_all_stacks": {"electron_barrier_ev": 0.202, "hole_barrier_ev": 2.969, "percent_with_a_gap": 100.0}, "partly_crystallised": false, "strongest_bragg_peak_of_the_cations": 0.201, "mean_atom_of_the_channel_faces": {"bonds_to_insulator_anions": 2.0, "bonds_to_insulator_cations": 0.188, "bonds_along_the_face": 0.0, "share_with_under_four_bonds": 0.0}, "largest_force_left_ev_angstrom": 0.064, "quench_ps": 14.1, "structure_from_learned_potential": {"lattice_angstrom": [[11.347, 0.0, 0.0], [0.0, 11.347, 0.0], [0.0, 0.0, 30.857]], "sites_fractional": [["Al", 0.9692, 0.979, 0.4662], ["Ga", 0.2723, 0.2573, 0.4515], ["Al", 0.0396, 0.5241, 0.465], ["Ga", 0.2328, 0.7319, 0.4611], ["Al", 0.546, 0.0327, 0.4648], ["Ga", 0.7235, 0.2558, 0.4531], ["Al", 0.4759, 0.4826, 0.4553], ["Ga", 0.7841, 0.7532, 0.4628], ["As", 0.1246, 0.375, 0.4148], ["As", 0.389, 0.1132, 0.4136], ["As", 0.117, 0.8757, 0.4171], ["As", 0.373, 0.6302, 0.4131], ["As", 0.6157, 0.3834, 0.4064], ["As", 0.877, 0.1313, 0.4184], ["As", 0.6328, 0.8708, 0.4201], ["As", 0.8915, 0.6194, 0.4149], ["Al", 0.9999, 0.2489, 0.3689], ["Ga", 0.2484, 0.9946, 0.3699], ["Al", 0.0031, 0.7524, 0.3678], ["Ga", 0.2497, 0.5018, 0.3678], ["Al", 0.4971, 0.2465, 0.3653], ["Ga", 0.7519, 0.9995, 0.3708], ["Al", 0.5046, 0.7546, 0.3699], ["Ga", 0.7561, 0.5045, 0.3674], ["As", 0.1246, 0.125, 0.3218], ["As", 0.3754, 0.375, 0.3218], ["As", 0.1246, 0.625, 0.3218], ["As", 0.3754, 0.875, 0.3218], ["As", 0.6246, 0.125, 0.3218], ["As", 0.8754, 0.375, 0.3218], ["As", 0.6246, 0.625, 0.3218], ["As", 0.8754, 0.875, 0.3218], ["Al", 0.0, 0.0, 0.2758], ["Ga", 0.25, 0.25, 0.2758], ["Al", 0.0, 0.5, 0.2758], ["Ga", 0.25, 0.75, 0.2758], ["Al", 0.5, 0.0, 0.2758], ["Ga", 0.75, 0.25, 0.2758], ["Al", 0.5, 0.5, 0.2758], ["Ga", 0.75, 0.75, 0.2758], ["As", 0.1246, 0.375, 0.2298], ["As", 0.3754, 0.125, 0.2298], ["As", 0.1246, 0.875, 0.2298], ["As", 0.3754, 0.625, 0.2298], ["As", 0.6246, 0.375, 0.2298], ["As", 0.8754, 0.125, 0.2298], ["As", 0.6246, 0.875, 0.2298], ["As", 0.8754, 0.625, 0.2298], ["Al", 0.0, 0.25, 0.1839], ["Ga", 0.25, 0.0, 0.1839], ["Al", 0.0, 0.75, 0.1839], ["Ga", 0.25, 0.5, 0.1839], ["Al", 0.5, 0.25, 0.1839], ["Ga", 0.75, 0.0, 0.1839], ["Al", 0.5, 0.75, 0.1839], ["Ga", 0.75, 0.5, 0.1839], ["As", 0.1246, 0.125, 0.1379], ["As", 0.3754, 0.375, 0.1379], ["As", 0.1246, 0.625, 0.1379], ["As", 0.3754, 0.875, 0.1379], ["As", 0.6246, 0.125, 0.1379], ["As", 0.8754, 0.375, 0.1379], ["As", 0.6246, 0.625, 0.1379], ["As", 0.8754, 0.875, 0.1379], ["Al", 0.9919, 0.0122, 0.0912], ["Ga", 0.2453, 0.2528, 0.0917], ["Al", 0.0012, 0.5032, 0.0918], ["Ga", 0.247, 0.75, 0.0924], ["Al", 0.5043, 0.9979, 0.0898], ["Ga", 0.7497, 0.2473, 0.0897], ["Al", 0.5031, 0.499, 0.0909], ["Ga", 0.7423, 0.7558, 0.0905], ["As", 0.1232, 0.3806, 0.0437], ["As", 0.3752, 0.1296, 0.0484], ["As", 0.1199, 0.8843, 0.0509], ["As", 0.3743, 0.6255, 0.0471], ["As", 0.6257, 0.3711, 0.0437], ["As", 0.8732, 0.1321, 0.0377], ["As", 0.6204, 0.8724, 0.038], ["As", 0.878, 0.6354, 0.0486], ["Al", 0.9765, 0.2918, 0.9938], ["Ga", 0.2648, 0.9862, 0.0073], ["Al", 0.979, 0.7869, 0.0046], ["Ga", 0.279, 0.4816, 0.9997], ["Al", 0.4711, 0.2685, 0.999], ["Ga", 0.7653, 0.982, 0.9909], ["Al", 0.4613, 0.7611, 0.995], ["Ga", 0.7681, 0.4945, 0.0053], ["Y", 0.0236, 0.7809, 0.6449], ["Y", 0.0778, 0.3426, 0.8387], ["O", 0.705, 0.2402, 0.9029], ["O", 0.7192, 0.3884, 0.7418], ["Ti", 0.4996, 0.2252, 0.809], ["Y", 0.1504, 0.5453, 0.5592], ["O", 0.4929, 0.2598, 0.7107], ["O", 0.0687, 0.4135, 0.6889], ["O", 0.1581, 0.7532, 0.7879], ["Ti", 0.4932, 0.2687, 0.6536], ["O", 0.2696, 0.4404, 0.8556], ["O", 0.7296, 0.3602, 0.5026], ["O", 0.2102, 0.0247, 0.9514], ["O", 0.8674, 0.8837, 0.8609], ["O", 0.9665, 0.0314, 0.9146], ["O", 0.4288, 0.7031, 0.6594], ["Y", 0.0268, 0.5513, 0.9426], ["Ti", 0.0631, 0.0846, 0.673], ["O", 0.9709, 0.9682, 0.6535], ["O", 0.1199, 0.147, 0.6089], ["O", 0.654, 0.2755, 0.6318], ["O", 0.8853, 0.8565, 0.5883], ["O", 0.9519, 0.2079, 0.6597], ["Ti", 0.9619, 0.842, 0.9119], ["Ti", 0.229, 0.3846, 0.6816], ["O", 0.033, 0.3921, 0.6008], ["Ti", 0.5498, 0.7619, 0.6265], ["Y", 0.8228, 0.0808, 0.8696], ["O", 0.3842, 0.3778, 0.98], ["O", 0.5841, 0.4106, 0.5701], ["O", 0.8165, 0.4409, 0.6552], ["O", 0.3551, 0.3413, 0.6369], ["O", 0.4799, 0.9798, 0.5112], ["Y", 0.7828, 0.2645, 0.6905], ["Y", 0.6689, 0.2215, 0.5566], ["O", 0.4988, 0.4889, 0.8955], ["O", 0.6868, 0.5776, 0.9638], ["O", 0.9886, 0.4751, 0.8796], ["O", 0.4742, 0.9557, 0.9049], ["O", 0.6179, 0.1488, 0.7755], ["O", 0.6674, 0.8432, 0.6483], ["Y", 0.3061, 0.6647, 0.7097], ["Ti", 0.5363, 0.7986, 0.7615], ["Y", 0.9996, 0.6155, 0.7634], ["Ti", 0.6269, 0.3592, 0.8781], ["O", 0.1342, 0.4745, 0.7864], ["O", 0.1482, 0.7917, 0.703], ["O", 0.8979, 0.4608, 0.8017], ["O", 0.2742, 0.8191, 0.5093], ["Ti", 0.4802, 0.0147, 0.5663], ["O", 0.8717, 0.8725, 0.4864], ["O", 0.7685, 0.642, 0.5106], ["Ti", 0.3098, 0.7749, 0.8124], ["Ti", 0.5719, 0.8787, 0.8671], ["O", 0.3115, 0.005, 0.5808], ["O", 0.5044, 0.2303, 0.8688], ["O", 0.5384, 0.9537, 0.734], ["Y", 0.4034, 0.5299, 0.6131], ["O", 0.034, 0.001, 0.5166], ["O", 0.3522, 0.8636, 0.9833], ["O", 0.2933, 0.6687, 0.5777], ["O", 0.5984, 0.6156, 0.6069], ["Ti", 0.2959, 0.4652, 0.792], ["O", 0.9669, 0.6246, 0.69], ["O", 0.0309, 0.0438, 0.729], ["O", 0.1684, 0.1546, 0.8691], ["O", 0.3179, 0.4575, 0.7265], ["O", 0.314, 0.6893, 0.8715], ["Ti", 0.8086, 0.3366, 0.7888], ["Ti", 0.9958, 0.8685, 0.5467], ["O", 0.0556, 0.2461, 0.9482], ["O", 0.4925, 0.8046, 0.8217], ["O", 0.1239, 0.2018, 0.7895], ["O", 0.6672, 0.3345, 0.8229], ["Ti", 0.3605, 0.3012, 0.5326], ["O", 0.6492, 0.7546, 0.8913], ["O", 0.0634, 0.9921, 0.8092], ["Ti", 0.2118, 0.0615, 0.8157], ["O", 0.8831, 0.8747, 0.9733], ["O", 0.6994, 0.851, 0.7776], ["O", 0.2354, 0.9906, 0.7587], ["O", 0.1032, 0.8498, 0.8936], ["O", 0.4704, 0.6855, 0.9451], ["O", 0.1671, 0.5935, 0.4846], ["O", 0.5476, 0.4537, 0.6626], ["Ti", 0.8643, 0.5706, 0.8605], ["O", 0.4449, 0.3731, 0.7924], ["O", 0.2849, 0.9198, 0.8412], ["O", 0.6385, 0.1449, 0.4844], ["Ti", 0.2872, 0.8256, 0.5655], ["Y", 0.54, 0.4564, 0.7352], ["Ti", 0.6856, 0.0216, 0.7508], ["Ti", 0.1028, 0.1126, 0.9213], ["O", 0.23, 0.5331, 0.9419], ["O", 0.5483, 0.551, 0.4975], ["O", 0.9776, 0.4905, 0.5168], ["O", 0.514, 0.1723, 0.9585], ["O", 0.4319, 0.113, 0.6489], ["O", 0.2217, 0.2165, 0.6865], ["O", 0.3712, 0.1386, 0.7951], ["O", 0.4642, 0.8486, 0.5852], ["Y", 0.29, 0.8602, 0.9137], ["Ti", 0.6729, 0.4624, 0.6208], ["O", 0.6346, 0.0409, 0.5826], ["O", 0.6429, 0.0171, 0.8552], ["O", 0.7058, 0.0299, 0.9374], ["O", 0.3055, 0.4314, 0.5592], ["O", 0.0033, 0.7135, 0.5274], ["Y", 0.3749, 0.083, 0.7219], ["Ti", 0.9819, 0.1255, 0.7801], ["O", 0.1271, 0.8413, 0.5857], ["O", 0.9006, 0.4218, 0.9783], ["O", 0.5494, 0.6537, 0.7397], ["O", 0.9121, 0.2257, 0.8307], ["O", 0.3698, 0.8061, 0.7552], ["Ti", 0.336, 0.5397, 0.8951], ["Ti", 0.576, 0.1048, 0.9132], ["Ti", 0.8505, 0.8503, 0.8017], ["O", 0.2193, 0.0031, 0.6656], ["O", 0.7218, 0.5074, 0.8796], ["Ti", 0.9724, 0.497, 0.6522], ["O", 0.9536, 0.821, 0.7562], ["O", 0.8341, 0.0235, 0.7904], ["O", 0.2397, 0.2257, 0.5102], ["O", 0.4004, 0.3595, 0.4763], ["Ti", 0.6026, 0.6168, 0.9186], ["O", 0.4622, 0.1938, 0.5601], ["O", 0.7398, 0.0691, 0.6979], ["Ti", 0.2744, 0.1024, 0.6264], ["Ti", 0.6727, 0.4959, 0.5262], ["Y", 0.7782, 0.9861, 0.6276], ["O", 0.3456, 0.6084, 0.7906], ["Ti", 0.8977, 0.6043, 0.5473], ["O", 0.2387, 0.5376, 0.6523], ["Ti", 0.1112, 0.8838, 0.7509], ["O", 0.9047, 0.6749, 0.9027], ["O", 0.784, 0.5063, 0.576], ["O", 0.8898, 0.2391, 0.7493], ["Ti", 0.9878, 0.2394, 0.602], ["O", 0.9928, 0.6126, 0.6039], ["O", 0.8745, 0.6806, 0.8145], ["O", 0.8523, 0.181, 0.5797], ["O", 0.0558, 0.729, 0.9617]]}, "structure_after_r2scan": {"lattice_angstrom": [[11.347, 0.0, 0.0], [0.0, 11.347, 0.0], [0.0, 0.0, 30.857]], "sites_fractional": [["Al", 0.9699, 0.9775, 0.4667], ["Ga", 0.2687, 0.2562, 0.4509], ["Al", 0.0335, 0.5226, 0.4631], ["Ga", 0.2294, 0.73, 0.4606], ["Al", 0.5414, 0.0322, 0.4642], ["Ga", 0.7232, 0.2536, 0.4532], ["Al", 0.4749, 0.4789, 0.4554], ["Ga", 0.7829, 0.7531, 0.4618], ["As", 0.123, 0.374, 0.4144], ["As", 0.3861, 0.1134, 0.4135], ["As", 0.1164, 0.8756, 0.4174], ["As", 0.3726, 0.6293, 0.414], ["As", 0.6157, 0.3818, 0.4068], ["As", 0.8765, 0.13, 0.419], ["As", 0.6316, 0.8707, 0.4202], ["As", 0.8885, 0.6195, 0.414], ["Al", 0.9986, 0.2477, 0.3686], ["Ga", 0.2474, 0.9942, 0.3693], ["Al", 0.0026, 0.7522, 0.3676], ["Ga", 0.2497, 0.5016, 0.3678], ["Al", 0.4961, 0.2459, 0.3654], ["Ga", 0.7515, 0.9992, 0.3707], ["Al", 0.5036, 0.7534, 0.3698], ["Ga", 0.7545, 0.5034, 0.3669], ["As", 0.1246, 0.125, 0.3218], ["As", 0.3754, 0.375, 0.3218], ["As", 0.1246, 0.625, 0.3218], ["As", 0.3754, 0.875, 0.3218], ["As", 0.6246, 0.125, 0.3218], ["As", 0.8754, 0.375, 0.3218], ["As", 0.6246, 0.625, 0.3218], ["As", 0.8754, 0.875, 0.3218], ["Al", 0.0, 0.0, 0.2758], ["Ga", 0.25, 0.25, 0.2758], ["Al", 0.0, 0.5, 0.2758], ["Ga", 0.25, 0.75, 0.2758], ["Al", 0.5, 0.0, 0.2758], ["Ga", 0.75, 0.25, 0.2758], ["Al", 0.5, 0.5, 0.2758], ["Ga", 0.75, 0.75, 0.2758], ["As", 0.1246, 0.375, 0.2298], ["As", 0.3754, 0.125, 0.2298], ["As", 0.1246, 0.875, 0.2298], ["As", 0.3754, 0.625, 0.2298], ["As", 0.6246, 0.375, 0.2298], ["As", 0.8754, 0.125, 0.2298], ["As", 0.6246, 0.875, 0.2298], ["As", 0.8754, 0.625, 0.2298], ["Al", 0.0, 0.25, 0.1839], ["Ga", 0.25, 0.0, 0.1839], ["Al", 0.0, 0.75, 0.1839], ["Ga", 0.25, 0.5, 0.1839], ["Al", 0.5, 0.25, 0.1839], ["Ga", 0.75, 0.0, 0.1839], ["Al", 0.5, 0.75, 0.1839], ["Ga", 0.75, 0.5, 0.1839], ["As", 0.1246, 0.125, 0.1379], ["As", 0.3754, 0.375, 0.1379], ["As", 0.1246, 0.625, 0.1379], ["As", 0.3754, 0.875, 0.1379], ["As", 0.6246, 0.125, 0.1379], ["As", 0.8754, 0.375, 0.1379], ["As", 0.6246, 0.625, 0.1379], ["As", 0.8754, 0.875, 0.1379], ["Al", 0.9932, 0.0103, 0.0913], ["Ga", 0.2461, 0.2517, 0.0922], ["Al", 0.0021, 0.5018, 0.092], ["Ga", 0.2482, 0.7486, 0.0928], ["Al", 0.5043, 0.9973, 0.0899], ["Ga", 0.7502, 0.2461, 0.0903], ["Al", 0.5036, 0.4978, 0.091], ["Ga", 0.7422, 0.7553, 0.0911], ["As", 0.1233, 0.3778, 0.0438], ["As", 0.3737, 0.1275, 0.0484], ["As", 0.1195, 0.8803, 0.0509], ["As", 0.3738, 0.6227, 0.047], ["As", 0.6246, 0.3677, 0.0442], ["As", 0.8726, 0.129, 0.0382], ["As", 0.6208, 0.8707, 0.0381], ["As", 0.8759, 0.6323, 0.0493], ["Al", 0.9756, 0.2869, 0.9952], ["Ga", 0.2633, 0.984, 0.0075], ["Al", 0.9779, 0.7808, 0.0055], ["Ga", 0.2801, 0.4768, 0.0001], ["Al", 0.472, 0.2642, 0.9994], ["Ga", 0.7677, 0.9779, 0.9912], ["Al", 0.4622, 0.7593, 0.9961], ["Ga", 0.7669, 0.4908, 0.0062], ["Y", 0.0272, 0.7642, 0.646], ["Y", 0.0745, 0.3363, 0.8383], ["O", 0.7074, 0.2335, 0.9029], ["O", 0.7174, 0.3843, 0.7426], ["Ti", 0.4986, 0.2193, 0.8106], ["Y", 0.1455, 0.5424, 0.5556], ["O", 0.5015, 0.2532, 0.7104], ["O", 0.0687, 0.3958, 0.6852], ["O", 0.1533, 0.7501, 0.7915], ["Ti", 0.4901, 0.26, 0.6532], ["O", 0.2664, 0.4341, 0.856], ["O", 0.7301, 0.3576, 0.5031], ["O", 0.2101, 0.0196, 0.9507], ["O", 0.8658, 0.8742, 0.8613], ["O", 0.97, 0.0228, 0.914], ["O", 0.4222, 0.7034, 0.6587], ["Y", 0.0251, 0.5427, 0.9435], ["Ti", 0.0458, 0.0649, 0.6723], ["O", 0.9583, 0.9448, 0.6561], ["O", 0.1126, 0.1389, 0.6131], ["O", 0.648, 0.2651, 0.6311], ["O", 0.8776, 0.8516, 0.587], ["O", 0.9325, 0.1857, 0.6586], ["Ti", 0.9629, 0.8324, 0.9129], ["Ti", 0.2318, 0.376, 0.6832], ["O", 0.02, 0.3794, 0.5993], ["Ti", 0.5413, 0.757, 0.6248], ["Y", 0.8234, 0.0715, 0.8704], ["O", 0.3847, 0.3729, 0.9798], ["O", 0.5876, 0.4033, 0.5701], ["O", 0.8125, 0.4278, 0.6544], ["O", 0.3544, 0.3394, 0.6375], ["O", 0.4728, 0.9792, 0.5102], ["Y", 0.7684, 0.255, 0.6915], ["Y", 0.6647, 0.2145, 0.5552], ["O", 0.4959, 0.4862, 0.8962], ["O", 0.6847, 0.5727, 0.9642], ["O", 0.9872, 0.4669, 0.8801], ["O", 0.4761, 0.949, 0.906], ["O", 0.614, 0.1406, 0.7763], ["O", 0.6598, 0.8344, 0.6482], ["Y", 0.3117, 0.6559, 0.712], ["Ti", 0.5282, 0.7937, 0.7627], ["Y", 0.9982, 0.6086, 0.7638], ["Ti", 0.6283, 0.3513, 0.879], ["O", 0.1338, 0.4674, 0.7857], ["O", 0.1457, 0.7777, 0.7058], ["O", 0.9003, 0.4506, 0.802], ["O", 0.2663, 0.8147, 0.5103], ["Ti", 0.473, 0.0112, 0.5655], ["O", 0.874, 0.8684, 0.4861], ["O", 0.7669, 0.64, 0.5094], ["Ti", 0.3049, 0.7693, 0.8153], ["Ti", 0.5719, 0.8717, 0.8676], ["O", 0.3056, 0.0008, 0.583], ["O", 0.5044, 0.2235, 0.8702], ["O", 0.5322, 0.9459, 0.7356], ["Y", 0.3956, 0.5273, 0.6137], ["O", 0.0292, 0.0009, 0.5181], ["O", 0.3522, 0.8612, 0.9845], ["O", 0.283, 0.664, 0.5789], ["O", 0.5857, 0.6103, 0.6056], ["Ti", 0.2948, 0.4588, 0.793], ["O", 0.9657, 0.6092, 0.6905], ["O", 0.0253, 0.0338, 0.7295], ["O", 0.1637, 0.1538, 0.8689], ["O", 0.3214, 0.4493, 0.7285], ["O", 0.3121, 0.6838, 0.873], ["Ti", 0.8072, 0.3287, 0.789], ["Ti", 0.9918, 0.8664, 0.5472], ["O", 0.0532, 0.2408, 0.9491], ["O", 0.4875, 0.7993, 0.8231], ["O", 0.119, 0.1952, 0.7887], ["O", 0.6667, 0.3247, 0.8235], ["Ti", 0.3554, 0.2982, 0.5321], ["O", 0.6496, 0.7464, 0.8903], ["O", 0.059, 0.988, 0.8106], ["Ti", 0.2075, 0.0568, 0.8165], ["O", 0.8841, 0.8693, 0.9736], ["O", 0.6932, 0.8413, 0.7789], ["O", 0.2308, 0.9864, 0.7599], ["O", 0.1037, 0.8357, 0.8942], ["O", 0.4709, 0.6867, 0.9455], ["O", 0.1619, 0.5909, 0.4829], ["O", 0.5475, 0.45, 0.6629], ["Ti", 0.8627, 0.5621, 0.8612], ["O", 0.4456, 0.367, 0.794], ["O", 0.2809, 0.9168, 0.843], ["O", 0.6352, 0.1429, 0.484], ["Ti", 0.2804, 0.8213, 0.5663], ["Y", 0.5378, 0.4495, 0.7353], ["Ti", 0.6818, 0.0123, 0.7524], ["Ti", 0.1022, 0.1093, 0.9216], ["O", 0.2289, 0.5271, 0.9422], ["O", 0.5446, 0.5452, 0.4987], ["O", 0.9721, 0.4902, 0.5153], ["O", 0.5187, 0.1661, 0.9596], ["O", 0.4263, 0.1057, 0.6498], ["O", 0.2382, 0.2121, 0.6902], ["O", 0.3683, 0.1347, 0.7967], ["O", 0.456, 0.8434, 0.5835], ["Y", 0.2908, 0.8538, 0.9156], ["Ti", 0.6679, 0.4576, 0.6205], ["O", 0.6268, 0.0345, 0.5824], ["O", 0.6425, 0.0108, 0.8556], ["O", 0.7089, 0.0225, 0.937], ["O", 0.2998, 0.4273, 0.5597], ["O", 0.0049, 0.7105, 0.5288], ["Y", 0.372, 0.0806, 0.7242], ["Ti", 0.9776, 0.1179, 0.7804], ["O", 0.1214, 0.8401, 0.5874], ["O", 0.8982, 0.4158, 0.9793], ["O", 0.5307, 0.6478, 0.7392], ["O", 0.9094, 0.2169, 0.8303], ["O", 0.3624, 0.8028, 0.7578], ["Ti", 0.3336, 0.5325, 0.8957], ["Ti", 0.5767, 0.0969, 0.9141], ["Ti", 0.8455, 0.8403, 0.8029], ["O", 0.207, 0.9942, 0.6681], ["O", 0.72, 0.4987, 0.8801], ["Ti", 0.969, 0.4839, 0.6512], ["O", 0.9516, 0.8127, 0.7578], ["O", 0.83, 0.013, 0.7909], ["O", 0.2347, 0.2236, 0.5098], ["O", 0.3963, 0.3568, 0.4761], ["Ti", 0.5994, 0.6119, 0.9195], ["O", 0.4567, 0.1903, 0.5599], ["O", 0.7319, 0.058, 0.6992], ["Ti", 0.2664, 0.0926, 0.6297], ["Ti", 0.6721, 0.4936, 0.526], ["Y", 0.7688, 0.9758, 0.6279], ["O", 0.3399, 0.6033, 0.7926], ["Ti", 0.8941, 0.604, 0.5464], ["O", 0.2408, 0.5337, 0.6567], ["Ti", 0.1089, 0.8749, 0.7524], ["O", 0.9029, 0.6663, 0.9029], ["O", 0.7779, 0.5153, 0.5772], ["O", 0.8825, 0.2292, 0.7489], ["Ti", 0.9778, 0.2279, 0.602], ["O", 0.9951, 0.6021, 0.6043], ["O", 0.8696, 0.6708, 0.8146], ["O", 0.8469, 0.1715, 0.5767], ["O", 0.0524, 0.7204, 0.9625]]}, "definitions": "The barrier for holes is the channel's valence edge less the insulator's, and that for electrons is the insulator's conduction edge less the channel's. By our own rule, the glass's valence edge passes over one filled level for every 20 anions, which in oxides usually puts it 0.2 to 0.7 eV under the highest, and with nitrogen can put it further. Its conduction edge passes over up to as many empty levels that are spread over fewer than ten atoms.", "run_times": ["r²SCAN and HSE06 on the channel's crystal in our DFT code (8 atoms): 41 s on 16 vCPUs (AMD EPYC).", "melt, quench and vibrations of the glass with PET-MAD, 6 runs (97 atoms): 1,514 to 4,468 s each on 4 vCPUs (AMD EPYC).", "r²SCAN relaxation of the glass in our DFT code, 6 runs (97 atoms): 209 to 408 s each on 16 vCPUs (AMD EPYC).", "levels of the glass in our DFT code, once with HSE06 and twice with dielectric-dependent PBE0, 6 runs (97 atoms): 216 to 552 s each on 16 vCPUs (AMD EPYC, Intel Xeon).", "melt and quench of the insulator on the channel with PET-MAD, 10 runs (231 atoms): 624 to 1,528 s each on 16 vCPUs (AMD EPYC, Intel Xeon).", "r²SCAN relaxation of the stack in our DFT code, 10 runs (231 atoms): 316 to 683 s each on 16 vCPUs (Intel Xeon)."]}